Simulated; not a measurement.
{"formula": "MnGeO3", "space_group": "Pbca", "property": "sound speeds, the Debye temperature, and rough estimates of the thermal conductivity", "method": {"name": "Christoffel's equation for sound, starting from the crystal as relaxed in r²SCAN+rVV10", "program": "dft", "run_in": "r²SCAN+rVV10", "by_quantity": ["Debye temperature, longitudinal speed of sound, transverse speed of sound: r²SCAN+rVV10, from the elastic constants"], "in_general": "The elastic constants, from strained cells in the ground state's own method, give the speeds and the Debye temperature. Cahill's model gives the conductivity of a glass, and Slack's formula a rough one for the crystal, with no scattering calculated and the anharmonicity guessed from Poisson's ratio. In our test on 51 measured crystals, with r²SCAN's elastic constants, Slack's was typically off by a factor of 2.6, either way. The ground state's own program gives the stresses. Our own scripts fit the elastic constants to them, and apply the published formulas."}, "caution": "Some of these results are doubtful; see the notes after them.", "values": {"longitudinal_sound_speed_of_a_polycrystal_in_km/s": 5.9, "shear_sound_speed_of_a_polycrystal_in_km/s": 3.04, "Debye_mean_of_the_sound_speeds_in_km/s": 3.4, "highest_sound_speed_in_any_direction_in_km/s": 6.21, "lowest_sound_speed_in_any_direction_in_km/s": 2.67, "acoustic_impedance_of_a_polycrystal_in_MRayl": 28.6, "Debye_temperature_from_the_elastic_constants_in_K": 441, "least_lattice_thermal_conductivity_at_300_K_by_Cahill's_model_in_W/(m_K)": 1.09, "lattice_thermal_conductivity_at_300_K_by_Slack's_formula_in_W/(m_K)": 1.1}, "structure": {"cell": {"a": 5.444, "b": 19.251, "c": 9.186}, "sites": [["Mn", "8c", 0.1416, 0.1233, 0.154], ["Mn", "8c", 0.152, 0.1225, 0.5162], ["Ge", "8c", 0.0332, 0.7295, 0.6565], ["Ge", "8c", 0.2013, 0.0277, 0.8372], ["O", "8c", 0.0214, 0.6805, 0.1606], ["O", "8c", 0.043, 0.6906, 0.4873], ["O", "8c", 0.1129, 0.5555, 0.6847], ["O", "8c", 0.1748, 0.5688, 0.9862], ["O", "8c", 0.1845, 0.1931, 0.723], ["O", "8c", 0.1952, 0.5628, 0.339]], "relaxed_in": "r²SCAN+rVV10", "starting_structure": "a calculated one from the Materials Project"}, "notes_on_the_results": {"notes": ["Sound, from the elastic constants by the DFT code's r²SCAN+rVV10: in a polycrystal 5.90 km/s lengthwise and 3.04 in shear, from a bulk modulus of 109 GPa, a shear modulus of 44.7 GPa and a density of 4.84 g/cm³. Its acoustic impedance is 28.6 MRayl.", "The three waves' speeds in km/s are 6.11, 3.11 and 3.09 along a; 6.21, 3.18 and 3.09 along b; 5.28, 3.18 and 3.11 along c. Over all directions they range from 2.67 to 6.21.", "Debye temperature: 441 K, from a mean speed of 3.40 km/s, which is over the single crystal's directions and weights the slowest waves most.", "Cahill's model gives 1.09 W/(m K) at 300 K for the conductivity that its lattice would have as a glass, which is roughly the least that it could have.", "Slack's formula gives 1.1 W/(m K) at 300 K, for 80 atoms in the primitive cell and a Grüneisen parameter of 1.90, which is only guessed from Poisson's ratio, 0.32. No scattering of phonons was calculated. That is under the value for a glass, so one of the two estimates has failed here."]}, "run_times": {"this_calculation": ["r²SCAN+rVV10 relaxation in a fixed cell for the elastic constants, 7 runs (80 atoms, 24 k-points, spin-polarised): from 8.7 min to 19 min (both of those: 5 steps) on 16 vCPUs (Intel Xeon), summing to 92 min."]}}